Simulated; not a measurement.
{"material": "amorphous Ti₀.₈Al₀.₂O₁.₉ on InGaAs₂", "family": "amorphous insulators on silicon, germanium and other cubic channels", "design": {"channel": "InGaAs2", "host": "Ti", "guest": "Al", "share": 0.2, "nitrogen": 0}, "what": "one cell of amorphous Ti₀.₈Al₀.₂O₁.₉", "formula": "Al8Ti32O76", "method": "Quenched from the melt with the learned potential PET-MAD, which also gave the vibrations, and relaxed with its cell in r²SCAN (our DFT code). The gap with vibrations is from one snapshot, so its difference from the gap at rest is noisy. A gap is at Γ. It passes over one filled level for every 20 anions, and up to as many empty ones that are spread over fewer than ten atoms. The number of empty levels that are passed over is 0 in r²SCAN, 0 in HSE06, and in dielectric-dependent PBE0 0 at rest and 1 in the snapshot. So those four gaps may not all end on the same level. With no empty level passed over in each, and the same filled ones, the gaps would be 3.22, 4.41, 5.10 and 4.82 eV. Our DFT code is version 0.2.0, and VASP is version 6.6.1, in our patched build r10. PET-MAD gives forces in two ways, as the gradient of its energy and by a quicker direct prediction, which needn't agree with it. This cell was quenched with the gradient, and the glasses in the method's own check against measurements with the direct forces. The optical permittivity is from r²SCAN in VASP.", "check_against_measurements": {"summary": "This method failed its check, against internal photoemission from one group on 12 channels and photoemission from seven groups on silicon. Between channels, a change in the insulator's conduction edge over the channel's valence edge was 0.68 eV off (root mean square), where 0.5 was allowed and predicting no change gives 0.70. A change of insulator was 0.69 eV off for electrons, against 0.64, and 0.87 for holes, against 0.92. Without silica, both were about twice as far off as predicting no change. Against internal photoemission, the conduction edges of insulators other than silica lay 0.5 eV too low on silicon, on average, and 0.5 eV too high on germanium. Barriers for holes were 0.7 eV too high on average, and Al₂O₃'s and HfO₂'s on silicon 0.9 to 2.3 eV too high. Nine of the alloy channels weren't compared, SiGe among them. The channel's gap, which the barrier for electrons subtracts, is unchecked, as are the density, the permittivity and the bonds.", "properties": {}}, "caveats": ["By our own rule, a cell is partly crystallised if its cations' strongest Bragg peak is over half a perfect crystal's. Glassy ones have 0.15 to 0.4 of it, and some lie between.", "The hybrid's gaps of these glasses can miss those of real films by about 2 eV either way. Silica's is 9.9 eV against a measured 8.9 (Afanas'ev and Stesmans, 2000)."], "quench_ps": 14.7, "partly_crystallised": false, "density_g_cm3": 3.211, "optical_permittivity_zz": 4.148, "gap_ev": {"r2scan": 3.217, "hse06": 4.415, "dielectric_dependent_pbe0": 5.099, "dielectric_dependent_pbe0_with_vibrations": 4.936}, "cations": {"Al": {"anions_around": 4.625, "median_bond_angstrom": 1.81}, "Ti": {"anions_around": 5.344, "median_bond_angstrom": 1.912}}, "largest_force_left_ev_angstrom": 0.047, "structure_from_learned_potential": {"lattice_angstrom": [[11.545, 0.0, 0.0], [0.0, 11.545, 0.0], [0.0, 0.0, 11.545]], "sites_fractional": [["O", 0.4753, 0.755, 0.3353], ["O", 0.0289, 0.5517, 0.5208], ["O", 0.186, 0.1656, 0.3365], ["O", 0.5136, 0.9091, 0.7125], ["Ti", 0.7281, 0.6777, 0.7234], ["Ti", 0.4718, 0.9328, 0.3341], ["Al", 0.9402, 0.9147, 0.5227], ["Ti", 0.211, 0.0534, 0.4355], ["O", 0.3166, 0.3154, 0.5796], ["O", 0.069, 0.5873, 0.2286], ["O", 0.0188, 0.2817, 0.4652], ["Ti", 0.8792, 0.8989, 0.819], ["O", 0.7789, 0.9776, 0.1747], ["O", 0.8688, 0.4761, 0.1509], ["Al", 0.1023, 0.8494, 0.7416], ["Ti", 0.3961, 0.9526, 0.0362], ["Al", 0.1871, 0.5278, 0.5062], ["O", 0.3386, 0.6805, 0.7741], ["O", 0.8646, 0.1626, 0.6138], ["Ti", 0.2372, 0.3956, 0.9737], ["O", 0.0383, 0.3314, 0.2193], ["Ti", 0.015, 0.3098, 0.8489], ["O", 0.6789, 0.5301, 0.7355], ["Ti", 0.7553, 0.1668, 0.8957], ["O", 0.6082, 0.5934, 0.1637], ["O", 0.5511, 0.3105, 0.6406], ["Ti", 0.0188, 0.1729, 0.5686], ["O", 0.5708, 0.0238, 0.2579], ["O", 0.2132, 0.4673, 0.1283], ["O", 0.8518, 0.7184, 0.8284], ["O", 0.4393, 0.6838, 0.0512], ["O", 0.4693, 0.094, 0.0631], ["O", 0.3675, 0.0209, 0.4049], ["Ti", 0.4376, 0.413, 0.5338], ["O", 0.6472, 0.7473, 0.6025], ["O", 0.2368, 0.8925, 0.6906], ["O", 0.4021, 0.7529, 0.5712], ["O", 0.0422, 0.8194, 0.1966], ["O", 0.0576, 0.9283, 0.8649], ["Ti", 0.7114, 0.4884, 0.4421], ["Ti", 0.3742, 0.8274, 0.7111], ["Ti", 0.4831, 0.2485, 0.0236], ["O", 0.3977, 0.858, 0.8969], ["Ti", 0.5894, 0.6223, 0.9892], ["O", 0.2447, 0.7086, 0.2099], ["O", 0.8801, 0.266, 0.9072], ["O", 0.6816, 0.1684, 0.0385], ["O", 0.7487, 0.5851, 0.9997], ["Ti", 0.2337, 0.5394, 0.2678], ["O", 0.0752, 0.3883, 0.9831], ["Ti", 0.5301, 0.1629, 0.7428], ["Ti", 0.6391, 0.0297, 0.1142], ["Ti", 0.9063, 0.9053, 0.1315], ["O", 0.6078, 0.0659, 0.8415], ["O", 0.1955, 0.6509, 0.4103], ["O", 0.2495, 0.3612, 0.8101], ["O", 0.9991, 0.0225, 0.0901], ["O", 0.5175, 0.2815, 0.8691], ["Ti", 0.7685, 0.5825, 0.2], ["Al", 0.4046, 0.7141, 0.2032], ["O", 0.1916, 0.125, 0.5787], ["Ti", 0.567, 0.4208, 0.7742], ["O", 0.3958, 0.5563, 0.2479], ["Ti", 0.02, 0.573, 0.6908], ["O", 0.287, 0.5404, 0.9193], ["O", 0.1855, 0.8958, 0.3889], ["O", 0.4378, 0.4801, 0.7089], ["O", 0.686, 0.446, 0.2954], ["Ti", 0.1055, 0.039, 0.9725], ["O", 0.8465, 0.0432, 0.8675], ["O", 0.8346, 0.7223, 0.1539], ["O", 0.9684, 0.8926, 0.6731], ["Ti", 0.1093, 0.7049, 0.1101], ["Ti", 0.5252, 0.4502, 0.2524], ["O", 0.3752, 0.144, 0.74], ["O", 0.332, 0.2834, 0.0248], ["Al", 0.2968, 0.5184, 0.7614], ["O", 0.345, 0.5266, 0.5048], ["O", 0.5932, 0.9175, 0.0113], ["O", 0.0775, 0.7014, 0.754], ["O", 0.8773, 0.8525, 0.9843], ["Ti", 0.0247, 0.4522, 0.1312], ["Al", 0.9182, 0.6474, 0.4803], ["Ti", 0.3299, 0.7036, 0.9343], ["Al", 0.5938, 0.8956, 0.8509], ["Ti", 0.1212, 0.7716, 0.3452], ["Ti", 0.2511, 0.2358, 0.6915], ["O", 0.7524, 0.3617, 0.5205], ["O", 0.4838, 0.3732, 0.3833], ["O", 0.8592, 0.6404, 0.6218], ["O", 0.0096, 0.621, 0.0145], ["Ti", 0.7272, 0.2329, 0.6114], ["O", 0.0256, 0.0315, 0.479], ["O", 0.4041, 0.8772, 0.1767], ["Ti", 0.6564, 0.9308, 0.5945], ["O", 0.2525, 0.0047, 0.0242], ["O", 0.6114, 0.7312, 0.8666], ["O", 0.5778, 0.5604, 0.4871], ["O", 0.1992, 0.76, 0.9905], ["O", 0.0751, 0.2494, 0.7052], ["Al", 0.1108, 0.2969, 0.3464], ["O", 0.5394, 0.4983, 0.9204], ["O", 0.1816, 0.5233, 0.661], ["O", 0.5244, 0.3479, 0.138], ["O", 0.1072, 0.177, 0.9113], ["Ti", 0.5246, 0.7221, 0.4897], ["O", 0.1893, 0.4275, 0.378], ["O", 0.8141, 0.6012, 0.3783], ["Ti", 0.867, 0.684, 0.9871], ["O", 0.7901, 0.9313, 0.5223], ["O", 0.9803, 0.784, 0.4425], ["O", 0.563, 0.8912, 0.4676], ["O", 0.7298, 0.888, 0.7545], ["O", 0.9791, 0.4557, 0.7824], ["O", 0.7084, 0.2601, 0.7675], ["O", 0.628, 0.0985, 0.6089]]}, "structure_after_r2scan": {"lattice_angstrom": [[11.654, 0.121, 0.302], [0.121, 11.24, 0.033], [0.302, 0.033, 11.709]], "sites_fractional": [["O", 0.4822, 0.7453, 0.33], ["O", 0.0362, 0.5496, 0.5323], ["O", 0.1982, 0.165, 0.3448], ["O", 0.5104, 0.9138, 0.7055], ["Ti", 0.7265, 0.6774, 0.7233], ["Ti", 0.4755, 0.927, 0.3326], ["Al", 0.9444, 0.9127, 0.5295], ["Ti", 0.2117, 0.0479, 0.4411], ["O", 0.3196, 0.3159, 0.5867], ["O", 0.0616, 0.5887, 0.244], ["O", 0.0198, 0.284, 0.4719], ["Ti", 0.8677, 0.8911, 0.816], ["O", 0.7753, 0.9791, 0.1645], ["O", 0.8707, 0.4661, 0.15], ["Al", 0.1026, 0.8581, 0.7426], ["Ti", 0.395, 0.9573, 0.0452], ["Al", 0.1931, 0.5316, 0.5099], ["O", 0.3457, 0.6933, 0.7664], ["O", 0.8658, 0.1595, 0.6255], ["Ti", 0.2352, 0.4074, 0.9688], ["O", 0.0603, 0.3352, 0.2271], ["Ti", 0.0175, 0.3138, 0.8571], ["O", 0.6787, 0.5269, 0.7329], ["Ti", 0.7526, 0.1756, 0.8895], ["O", 0.5928, 0.5899, 0.1556], ["O", 0.5523, 0.3001, 0.6412], ["Ti", 0.0195, 0.1762, 0.5786], ["O", 0.5642, 0.0282, 0.2526], ["O", 0.1985, 0.514, 0.1084], ["O", 0.8417, 0.7135, 0.836], ["O", 0.4359, 0.6831, 0.0479], ["O", 0.4626, 0.1018, 0.0648], ["O", 0.3676, 0.0039, 0.4184], ["Ti", 0.4414, 0.4131, 0.5365], ["O", 0.6447, 0.7408, 0.6013], ["O", 0.2328, 0.8986, 0.678], ["O", 0.4015, 0.7585, 0.5558], ["O", 0.0387, 0.8105, 0.188], ["O", 0.0643, 0.9381, 0.8654], ["Ti", 0.7123, 0.4795, 0.4345], ["Ti", 0.373, 0.8345, 0.6905], ["Ti", 0.4805, 0.2565, 0.0199], ["O", 0.4117, 0.8714, 0.902], ["Ti", 0.5856, 0.6132, 0.9871], ["O", 0.2442, 0.7136, 0.2109], ["O", 0.8811, 0.2636, 0.909], ["O", 0.6709, 0.1751, 0.0273], ["O", 0.7473, 0.5785, 0.0054], ["Ti", 0.2252, 0.5426, 0.2717], ["O", 0.0757, 0.3882, 0.9913], ["Ti", 0.5175, 0.1488, 0.7389], ["Ti", 0.6375, 0.0314, 0.1093], ["Ti", 0.9078, 0.905, 0.1267], ["O", 0.5967, 0.0617, 0.8395], ["O", 0.1962, 0.6505, 0.4047], ["O", 0.247, 0.3669, 0.8112], ["O", 0.9958, 0.0271, 0.0865], ["O", 0.5046, 0.2738, 0.8604], ["Ti", 0.7544, 0.5731, 0.1749], ["Al", 0.4046, 0.7097, 0.2025], ["O", 0.1901, 0.127, 0.583], ["Ti", 0.5685, 0.4123, 0.7714], ["O", 0.3874, 0.5481, 0.2452], ["Ti", 0.0244, 0.58, 0.6988], ["O", 0.2978, 0.5491, 0.9089], ["O", 0.1765, 0.9022, 0.3673], ["O", 0.4434, 0.4812, 0.7061], ["O", 0.6835, 0.4542, 0.2864], ["Ti", 0.1101, 0.0405, 0.9726], ["O", 0.8316, 0.0388, 0.8636], ["O", 0.8236, 0.7174, 0.1499], ["O", 0.9673, 0.895, 0.6789], ["Ti", 0.1213, 0.6908, 0.1036], ["Ti", 0.5217, 0.4458, 0.2533], ["O", 0.3636, 0.1324, 0.7421], ["O", 0.3312, 0.3044, 0.0329], ["Al", 0.3017, 0.5243, 0.7565], ["O", 0.3493, 0.5295, 0.5064], ["O", 0.5945, 0.9173, 0.0131], ["O", 0.0759, 0.7087, 0.7658], ["O", 0.8857, 0.8508, 0.9816], ["Ti", 0.0259, 0.4552, 0.1393], ["Al", 0.9227, 0.6411, 0.4902], ["Ti", 0.3407, 0.7133, 0.9278], ["Al", 0.5765, 0.8944, 0.8522], ["Ti", 0.115, 0.7726, 0.3339], ["Ti", 0.2464, 0.2332, 0.6948], ["O", 0.7523, 0.3457, 0.5083], ["O", 0.4904, 0.3684, 0.3869], ["O", 0.868, 0.6497, 0.634], ["O", 0.0111, 0.6213, 0.0178], ["Ti", 0.7264, 0.2285, 0.6139], ["O", 0.0325, 0.0307, 0.4905], ["O", 0.4048, 0.8767, 0.183], ["Ti", 0.658, 0.9209, 0.5887], ["O", 0.2508, 0.0055, 0.0323], ["O", 0.6016, 0.7247, 0.8666], ["O", 0.5785, 0.5531, 0.4896], ["O", 0.2077, 0.7649, 0.9887], ["O", 0.0728, 0.258, 0.7094], ["Al", 0.1179, 0.2976, 0.3559], ["O", 0.5446, 0.4809, 0.9238], ["O", 0.1874, 0.5342, 0.6635], ["O", 0.526, 0.3404, 0.142], ["O", 0.117, 0.1812, 0.9079], ["Ti", 0.531, 0.7182, 0.4823], ["O", 0.1979, 0.4265, 0.3849], ["O", 0.8179, 0.5911, 0.4028], ["Ti", 0.8698, 0.6821, 0.9882], ["O", 0.7965, 0.9272, 0.5239], ["O", 0.9835, 0.7809, 0.4471], ["O", 0.5762, 0.885, 0.4565], ["O", 0.7235, 0.8772, 0.7524], ["O", 0.9822, 0.4656, 0.7967], ["O", 0.7091, 0.2752, 0.7676], ["O", 0.6324, 0.0914, 0.6107]]}, "run_times": ["r²SCAN and HSE06 on the channel's crystal in our DFT code (8 atoms): 279 s on 16 vCPUs (AMD EPYC).", "melt and quench of the insulator on the channel with PET-MAD, 10 runs (245 atoms): 866 to 1,718 s each on 16 vCPUs (AMD EPYC, Intel Xeon).", "r²SCAN relaxation of the stack in our DFT code, 10 runs (245 atoms): 226 to 738 s each on 16 vCPUs (AMD EPYC, Intel Xeon).", "melt, quench and vibrations of the glass with PET-MAD, on its energy's gradient, 6 runs (116 atoms): 3,878 to 4,154 s each on 4 vCPUs (AMD EPYC).", "r²SCAN relaxation of the glass in our DFT code, 6 runs (116 atoms): 166 to 371 s each on 16 vCPUs (AMD EPYC).", "levels of the glass in our DFT code, once with HSE06 and twice with dielectric-dependent PBE0, 6 runs (116 atoms): 384 to 989 s each on 16 vCPUs (AMD EPYC, Intel Xeon)."]}